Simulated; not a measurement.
{"series": "SiF4* → SiF3* + F* on TaSi₂(10-12)", "what_changes": "the layer that covers the face", "about": "These values are gathered from the members' own records, and the series may have further members that aren't given here. A pair of members is compared in the methods that have both. The methods disagree on it if two put it in opposite orders, each by more than any stated margin, and it's otherwise too close to tell if one is within that margin. Signs are counted likewise. A percentage is null where the mean size is within the margin. Agreement between methods doesn't show that they're right.", "quantities": [{"quantity": "the top above the free molecule, in eV", "methods_and_checks": ["Plane-wave PAW DFT. rev-vdW-DF2 made the structures and vibrations, from starts that learned potentials proposed, and r²SCAN+rVV10, optB88-vdW and RPBE are single points on those structures. optB88-vdW is close kin to rev-vdW-DF2, so their agreement shows little. RPBE has no dispersion, so it binds large fragments too weakly, to the slab and to each other. A star marks what is adsorbed. Energies are electronic, with no zero-point energy unless they say so. PET-MAD ran with D3 dispersion. A covered cell keeps its whole layer, and no barrier to getting through that is counted. Against 15 barriers of small molecules on Ru, Rh, Ir and NiAl, derived from measurements (three are those of functionals that match molecular beams, one of them RPBE), the mean absolute error was 0.41 eV (46% of the mean size) in rev-vdW-DF2, 0.50 (55%) in r²SCAN+rVV10, 0.35 (39%) in optB88-vdW and 0.16 (18%) in RPBE. On average rev-vdW-DF2 put the 7 from the gas 0.56 eV (77%) too low, the 5 splittings on the surface 0.29 eV (31%) too low and the 3 recombinations 0.28 eV (22%) too high. In rev-vdW-DF2, 29 differences between them of over 0.2 eV (0.87 on average) were 58% off, and 86% had the right sign. So rev-vdW-DF2 missed our pass mark (0.2 eV and 25%, with differences under 50% off and 85% right in sign). RPBE met it. Trends between faces are barely tested. No measured case had a halogen, a precursor or a large ligand, or was on Mo or a silicide. That check is of clean faces. Among spectators only two values were checked, water's binding among O on Ru and CO's barrier to burning among O on Rh (with 0.44 of a layer, against the measured 0.5), and the mean absolute error was 0.18 eV (20% of the mean size) in rev-vdW-DF2, 0.33 (37%) in r²SCAN+rVV10, 0.18 (21%) in optB88-vdW and 0.27 (30%) in RPBE. These are too few for a pass."], "members": [{"member": "none", "rev-vdW-DF2": 0.42, "r²SCAN+rVV10": 0.4, "optB88-vdW": 0.33, "RPBE": 1.06}, {"member": "Cl*, 6 in the cell, or 3.9 a nm²", "rev-vdW-DF2": 0.28, "r²SCAN+rVV10": 0.21, "optB88-vdW": 0.19, "RPBE": 1.0}], "agreement": {"margin": 0.05, "all methods but RPBE": {"on_each_member's_sign": {"agree": 2, "disagree": 0}, "on_each_pair's_order": {"agree": 1, "disagree": 0}}, "all methods": {"on_each_member's_sign": {"agree": 2, "disagree": 0}, "on_each_pair's_order": {"agree": 1, "disagree": 0}}, "r²SCAN+rVV10 against rev-vdW-DF2": {"on_each_member's_sign": {"agree": 2, "disagree": 0}, "on_each_pair's_order": {"agree": 1, "disagree": 0}, "mean_difference": -0.045, "mean_absolute_difference_as_percent_of_the_mean_size": 12.9, "mean_absolute_difference_in_changes_between_members_as_percent_of_their_mean_size": 35.7}, "optB88-vdW against rev-vdW-DF2": {"on_each_member's_sign": {"agree": 2, "disagree": 0}, "on_each_pair's_order": {"agree": 1, "disagree": 0}, "mean_difference": -0.09, "mean_absolute_difference_as_percent_of_the_mean_size": 25.7, "mean_absolute_difference_in_changes_between_members_as_percent_of_their_mean_size": 0.0}, "RPBE against rev-vdW-DF2": {"on_each_member's_sign": {"agree": 2, "disagree": 0}, "on_each_pair's_order": {"agree": 1, "disagree": 0}, "mean_difference": 0.68, "mean_absolute_difference_as_percent_of_the_mean_size": 194.3, "mean_absolute_difference_in_changes_between_members_as_percent_of_their_mean_size": 57.1}}}]}